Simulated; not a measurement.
{"formula": "CaGe2", "space_group": "P6_3mc", "property": "Bader charges", "method": {"name": "r²SCAN, with Bader's analysis of the density", "program": "our DFT code", "known_error": "In our tests on over 100 crystals, our DFT code's and VASP's mean charges of an element differed by 0.01 e in the median, and by about 0.3 e at most, in perchlorates, where our DFT code's match a calculation with all the electrons."}, "notes": ["Sites are numbered by element in the order of the structure's list, and are given only where an element's atoms differ by 0.05 e or more.", "A Bader charge is not an oxidation state: in a salt it's usually smaller, and in an alloy it also counts how the atoms share the space.", "Our own script averages the atoms' charges, and gives any maximum of the density on a bond between two like atoms of a non-metal or metalloid to those atoms.", "Electrons between the atoms, as in an electride, count as an atom's unless the density has a maximum there."], "structure": {"cell": {"a": 4.001, "c": 10.148}, "sites": [["Ca", "2b", "1/3", "2/3", 0], ["Ge", "2a", 0, 0, 0.2077], ["Ge", "2b", "1/3", "2/3", 0.3124]], "relaxed_in": "r²SCAN", "starting_structure": "a calculated one from the Materials Project"}, "values": {"mean_charges_e": {"Ca": 1.38, "Ge": -0.69}, "charges_of_unlike_sites_e": {"Ge1": -0.57, "Ge2": -0.81}, "mean_basin_volumes_Å3": {"Ca": 14.8, "Ge": 27.8}}, "ground_state": {"method": "r²SCAN", "program": "our DFT code", "energy_above_hull_meV_per_atom": 0, "magnetic_order": "none"}, "run_times": {"this_property": ["Our DFT code, r²SCAN single point with Bader charges (6 atoms, 720 k-points): 10 s on 4 vCPUs (AMD EPYC)."]}}